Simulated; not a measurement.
{"formula": "BaAu3Al2", "space_group": "Cmcm", "property": "orbital make-up of the electronic states", "method": {"name": "r²SCAN, with Löwdin's projections of the states", "program": "our DFT code", "known_error": "In our tests on 61 crystals, our DFT code and VASP agreed within 0.05 eV on a centre and 1 point on a share nine times in ten, but another choice of orbitals often changes a share by 10 to 60% of itself, and typically moves a centre by 0.1 eV, or by 0.3 for an early metal's d and 0.7 for a metal's p."}, "notes": ["Our DFT code projects the states on free atoms' orbitals, made orthogonal by Löwdin's method, and our own script averages over energy, so counts and shares are approximate.", "A shell's centre is the mean energy of the middle 80% of its filled states, over all its element's atoms, and its marks are the means around their 10% and 90% points. Its count includes its share of the bonds, so a formally empty shell has one too.", "Energies are from the Fermi level, and states are counted down to −12 eV, or −17 for Ba 5p and Al 3p. A shell may have gaps between its marks, so its centre is a mean and needn't be a level. Weight in a distant band can pull a mark far out, and the centre too.", "Densities of states are of both spins, and are converged to about 5%, except beside narrow peaks and in dips. Those at the Fermi level are averaged over about 0.1 eV, so beside a steep edge they take in its tail.", "The rest of the states lies in shells that aren't named, such as most elements' outer s, or in no orbital, as between the atoms. Most metals' empty p shells aren't projected on, so their neighbours' counts and shares take in part of that weight.", "The empty d shell of Ba is projected on for the shares, and not for the counts.", "The d shell of Ba is wide enough to take in part of the neighbours' states, so its weight at the Fermi level can be too high.", "These states are calculated without spin–orbit coupling, which would split Au 5d and Ba 5p."], "structure": {"cell": {"a": 11.115, "b": 8.397, "c": 5.591}, "sites": [["Ba", "4c", 0, 0.1689, 0.25], ["Au", "4c", 0, 0.5759, 0.25], ["Au", "8g", 0.197, 0.7907, 0.25], ["Al", "8e", 0.3054, 0, 0]], "relaxed_in": "r²SCAN", "starting_structure": "a calculated one from the Alexandria database"}, "values": {"filled_shells": {"Ba 5p": {"electrons_per_atom": 6.0, "centre_eV": -13.97, "lower_mark_eV": -14.2, "upper_mark_eV": -13.5}, "Au 5d": {"electrons_per_atom": 9.7, "centre_eV": -5.11, "lower_mark_eV": -6.4, "upper_mark_eV": -3.8}, "Al 3p": {"electrons_per_atom": 2.6, "centre_eV": -3.62, "lower_mark_eV": -7.7, "upper_mark_eV": -0.4}}, "states_at_the_fermi_level_per_eV_per_atom": 0.46, "mean_states_per_eV_per_atom_in_ranges_from_the_fermi_level": {"−1.5 to 0 eV": 0.34, "−0.3 to 0 eV": 0.47, "0 to 0.3 eV": 0.41, "0 to 1.5 eV": 0.31}, "shares_at_the_fermi_level_percent": {"Al 3p": 39, "Ba 5d": 27, "Au 5d": 10, "the rest": 24}, "states_at_the_fermi_level_per_eV_per_atom_of_its_element": {"Ba 5d": 0.74, "Au 5d": 0.093, "Al 3p": 0.54}}, "ground_state": {"method": "r²SCAN", "program": "our DFT code", "energy_above_hull_meV_per_atom": 0, "magnetic_order": "none"}, "notes_on_the_results": {"notes": ["Within 1.5 eV of the Fermi level the density of states, per eV and atom and averaged over about 0.1 eV, is highest (0.48) at −0.05 eV. It stays above half of that from −1.13 to +0.97 eV. Within 1.5 eV of the Fermi level it is lowest (0.21) at −1.35 eV."]}, "run_times": {"this_property": ["Our DFT code, r²SCAN single point with density of states, 2 runs (12 atoms, 252 k-points, 1,200-point k-mesh for the density of states): 33 to 35 s each on 16 vCPUs (AMD EPYC).", "Of these, the runs added for the analysis of the shells (methods run: r²SCAN) used 8.8 vCPU-minutes.", "Of these, the runs added for the analysis of the Fermi level (methods run: r²SCAN) used 9.3 vCPU-minutes.", "A calculation may also rest on runs that weren't added for it."]}}